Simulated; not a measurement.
{"formula": "CdAu2F8", "space_group": "P4/mcc", "property": "refractive index and optical absorption", "method": {"name": "r²SCAN by independent particles, moved to HSE06's gap, without excitons, local fields, phonons or spin–orbit coupling", "program": "dft", "known_error": "In our tests on 54 crystals with direct gaps over 1.2 eV, it missed the refractive index measured below the gap by 3% on average, while Abbe numbers were about a quarter too high, and absorption near the edge was often only half the measured."}, "notes": ["If p, d or f levels of Au form a band edge, spin–orbit coupling mixes them, which can brighten a weak or forbidden transition, though not one that parity forbids, and can shrink the spread between polarisations.", "If this gap lies between the filled and the empty d levels of Au, excitations within that shell can absorb light far below it.", "The onsets share the error of HSE06's gap. In our one test on a compound with trivalent Cu, Ag or Au, the mixed-valent AgO, HSE06's gap was a few tenths of an eV narrower than the measured one, though it often overstates other metals' gaps between d levels.", "The remaining notes are on the crystal's structure and ground state.", "In our tests on compounds of Rh, Ir, Pd, Pt or Au with oxygen or a halogen, the gap in r²SCAN was typically 30 to 50% narrower than HSE06's, which may itself be too wide.", "With spin–orbit coupling a gap in r²SCAN is usually too narrow, so it needn't be nearer the real one than the gap without."], "caution": "Some of these results are doubtful; see the notes after them.", "values": {"refractive_index_at_long_wavelengths": 1.66, "electronic_permittivity": 2.76, "refractive_index_at_589_nm": 1.69, "refractive_index_at_589_nm_by_polarisation": {"across c": 1.65, "along c": 1.76}, "birefringence_at_long_wavelengths": 0.098, "birefringence_at_589_nm": 0.107, "abbe_number": 37, "onset_of_direct_absorption_at_1_per_μm_eV": 4.59, "onset_above_band_gap_eV": 0.65, "onset_of_direct_absorption_at_10_per_μm_eV": 6.22, "direct_absorption_at_589_nm_per_μm": 0, "efficiency_of_an_ideal_solar_cell_0.5_μm_thick_by_direct_absorption_percent": 0.0}, "structure": {"cell": {"a": 5.755, "c": 10.317}, "sites": [["Cd", "2a", 0, 0, 0.25], ["Au", "4e", 0, 0.5, 0], ["F", "16n", 0.1468, 0.3073, 0.1302]], "relaxed_in": "r²SCAN", "starting_structure": "a measured one from the Crystallography Open Database"}, "ground_state": {"method": "r²SCAN", "program": "dft", "energy_above_hull_meV_per_atom": 0, "magnetic_order": "none"}, "notes_on_the_results": {"notes": ["Every transition is moved up by 1.60 eV, which makes the least direct gap 3.95 eV, as in HSE06. That is also its band gap.", "The transition across r²SCAN's least direct gap, at M, is forbidden or nearly so: its Kane energy 2|p|²/m is under 0.01 eV. The first transition at that point whose mean Kane energy is 1 eV or more lies 2.68 eV higher.", "Direct absorption that is under 1 per μm, but can still matter in a thick piece, begins at the least direct gap of 3.95 eV.", "Some polarisation reaches 1 per μm at 4.47 eV, and at 4.67 eV all of them do, a spread of 0.19 eV. By axis, it is first reached at 4.67 eV across c and 4.47 eV along c.", "Up to 11 eV, the mean ε₂, smoothed, has peaks of 0.36 at 5.0 eV, 2.5 at 6.7 eV and 6.0 at 7.6 eV.", "Spin–orbit coupling, which is left out, narrows the least direct gap by 0.08 eV, and may move the onsets by as much.", "In hindsight, the test on AgO probably shows no error of HSE06's.", "The remaining notes are on the crystal's structure and ground state.", "Learned potentials relaxed some other structures of this formula and put them higher, and DFT didn't calculate them, so one may still be lower."]}, "run_times": {"this_property": ["HSE06 single point (22 atoms, 32 k-points): 21 s on 16 vCPUs (AMD EPYC).", "r²SCAN single point with independent-particle optics, 2 runs (22 atoms, 75 k-points): 26 s (1 k-point for the optics, 33 empty bands) and 5.4 min (71 empty bands) on 4 vCPUs (AMD EPYC).", "Together these used 29 vCPU-minutes."]}}